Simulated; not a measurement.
{"formula": "MgSn", "space_group": "Pmmn", "property": "optical response and colour of a metal", "method": {"name": "r²SCAN", "program": "dft", "known_error": "In our tests on 21 metals, its reflectance near 633 nm missed the measured one by 4 percentage points in the median, but by 19 to 28 in copper, TiN and AuAl₂, and in an earlier test by 38 in VN."}, "notes": ["The spectrum is that of independent particles, without local fields or spin–orbit coupling. The free electrons' damping isn't calculated, but taken as 0.1 eV. The transitions between bands are smeared by 0.1 eV, and their lifetimes, which would smooth peaks and dips, are left out.", "A reflectance is a flat surface's at normal incidence, and the colour is that of its mirror reflection in daylight. They and ε are means over polarisations. The film is free-standing and has that mean ε, and the sunlight is AM1.5G. The sphere is far smaller than the wavelength, and a value for a range is a mean over photon energy.", "The lowest plasmon is taken as the first energy at which ε₁ rises through zero with an ε₂ under 2, or under 5 if that zero is sharp. The strongest peak of energy loss can lie far higher. Over 8 eV ε₁ often grazes zero, so the plasmon can be many eV wide, and another zero could have counted. Its energy hasn't been tested against measurement.", "The remaining notes are on the crystal's structure and ground state.", "r²SCAN puts grey tin, the reference for Sn, about 0.1 eV per atom too far below white tin, the metal (against the real difference in Mehl et al., arXiv:2010.07168). So a metal's formation energy can be about 0.1 eV too high for each Sn atom, as our fit to measured intermetallics also finds, with a wide scatter. That changes its energy above the hull only where elemental Sn is a competing phase."], "caution": "The crystal's structure or ground state is in some doubt; see the notes after the results.", "values": {"unscreened_plasma_energy_of_free_electrons_eV": 5.33, "least_unscreened_plasma_energy_over_polarisations_eV": 2.49, "polarisation_of_plasmon_and_onset": "along a", "lowest_plasmon_eV": 12.82, "interband_onset_eV": null, "reflectance_percent": {"450 nm": 76, "550 nm": 74, "633 nm": 69, "650 nm": 68}, "permittivity_at_633_nm": {"ε1": -3.4, "ε2": 44}, "interband_ε2": {"0.5 eV": 56, "0.75 eV": 64, "1 eV": 43, "1.25 eV": 41, "1.5 eV": 36, "2 eV": 44, "3 eV": 16, "5 eV": 2.7}, "plasmonic_quality_−ε1/ε2_at_633_nm": 0.08, "colour_CIELAB": {"L*": 89, "a*": -2, "b*": -2, "C*": 2}, "sunlight_absorbed_by_an_opaque_piece_percent": 29, "daylight_through_a_10_nm_film_percent": 9, "width_of_hyperbolic_range_eV": 0.0, "absorption_of_a_small_sphere_in_water_um2_per_um3": {"400 to 700 nm": 6.8, "700 to 1350 nm": 2.6}, "mean_interband_ε2_from_800_to_2500_nm": 48}, "structure": {"origin_choice": 2, "cell": {"a": 3.547, "b": 16.705, "c": 4.898}, "sites": [["Mg", "2a", 0.25, 0.25, 0.1328], ["Mg", "4e", 0.25, 0.5849, 0.6108], ["Sn", "2b", 0.25, 0.75, 0.3635], ["Sn", "4e", 0.25, 0.0766, 0.8888]], "relaxed_in": "r²SCAN", "starting_structure": "a calculated one from the Alexandria database"}, "ground_state": {"method": "r²SCAN", "program": "dft", "energy_above_hull_meV_per_atom": 125, "magnetic_order": "none"}, "notes_on_the_results": {"notes": ["The free electrons' plasma energy is 5.33 eV (7.2 along a, 5.2 along b and 2.5 along c). The plasmon is given for light polarised along a, where the crystal conducts best. With the transitions between bands, the lowest plasmon lies at 12.82 eV, where that polarisation's ε₁ rises through zero and ε₂, with the free electrons' part, is 0.16.", "Up to 8 eV, the mean ε₂ of the transitions between bands has a local peak of 44 at 2.0 eV. For light polarised along a, the ε₂ of the transitions between bands is already over 1 at 0.3 eV, the lowest energy that is looked at, so no onset is given. A clear window, in which it stays under 1 just above the plasmon, is looked for only where the plasmon lies under 5 eV.", "At 633 nm, by axis, ε is −20 + 36i along a, −14 + 46i along b and 24 + 51i along c. Depending on the polarisation, it reflects 73% along a, 71% along b and 64% along c, a contrast of 10 points by the unrounded values.", "The absorption of a small sphere of it in water has no strong, clear peak between 0.5 and 5 eV, but rises to 77 μm² per μm³ by 5 eV. The sphere's plasmon needs ε₁ near −3.5 and a small ε₂.", "From 0.37 eV to 2.21 eV, ε₁ is negative for one polarisation and positive for another. But to count as hyperbolic it has to be larger in size than ε₂ in both, and no such range is 0.05 eV wide. Within that stretch it comes nearest at 1.61 eV, where ε is −32 + 36i along a, −11 + 34i along b and 28 + 33i along c.", "The remaining notes are on the crystal's structure and ground state.", "Another structure of this formula, one from the Materials Project in space group R-3m, lies 21 meV per atom below the crystal."]}, "run_times": {"this_property": ["r²SCAN single point with independent-particle optics (12 atoms, 216 k-points, 108-point k-mesh for the optics, 157 bands, k·p interpolation between the k-points): 3.6 min on 4 vCPUs (Intel Xeon)."]}}